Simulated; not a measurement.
{"formula": "Yb4YO(BO3)3", "space_group": "Cm", "property": "orbital make-up of the electronic states", "method": {"name": "r²SCAN, with Löwdin's projections of the states", "program": "our DFT code", "known_error": "In our tests on 61 crystals, our DFT code and VASP agreed within 0.05 eV on a centre and 1 point on a share nine times in ten, but another choice of orbitals often changes a share by 10 to 60% of itself, and typically moves a centre by 0.1 eV, or by 0.3 for an early metal's d and 0.7 for a metal's p."}, "notes": ["Our DFT code projects the states on free atoms' orbitals, made orthogonal by Löwdin's method, and our own script averages over energy, so counts and shares are approximate.", "A shell's centre is the mean energy of the middle 80% of its filled states, over all its element's atoms, and its marks are the means around their 10% and 90% points. Its count includes its share of the bonds, so a formally empty shell has one too.", "What a shell has below the lowest energy that is counted, as in the 2s bands of N, O and F, is left out, so its count can be short.", "Energies are from the valence-band top, and states are counted down to −12 eV. A shell may have gaps between its marks, so its centre is a mean and needn't be a level. Weight in a distant band can pull a mark far out, and the centre too.", "The shares of the highest filled and the lowest empty state are means over any states that are degenerate with them. Those within 0.3 eV can differ, since a flatter band nearby can outweigh that state.", "The d shells of Yb and Y are wide enough to take in part of the neighbours' states, so their weight in the filled states can be too high.", "These states are calculated without spin–orbit coupling, which would split Yb 4f, and could mix or swap the make-up of the band edges.", "The remaining notes are on the crystal's structure and ground state.", "r²SCAN binds trivalent Yb too weakly, by about 0.6 eV for each Yb atom beyond its usual error, and divalent YbCl₂ by 0.4, in our tests against measurement.", "r²SCAN puts ytterbium's filled 4f states too high, so the real gap may be much wider than r²SCAN's."], "caution": "Some of these results are doubtful; see the notes after them.", "structure": {"cell": {"a": 8.052, "b": 16.019, "c": 3.565, "beta": 101.3}, "sites": [["Yb", "4b", 0, 0.11, 0], ["Yb", "4b", 0.1165, 0.3174, 0.3187], ["Y", "2a", 0.3628, 0, 0.6772], ["B", "2a", 0.7316, 0, 0.3706], ["B", "4b", 0.3045, 0.1944, 0.7547], ["O", "2a", 0.1901, 0, 0.098], ["O", "2a", 0.5567, 0, 0.2756], ["O", "4b", 0.1445, 0.175, 0.5567], ["O", "4b", 0.3178, 0.4251, 0.4195], ["O", "4b", 0.3295, 0.2676, 0.9594], ["O", "4b", 0.4398, 0.1411, 0.7424]], "relaxed_in": "r²SCAN", "starting_structure": "a guess, made by putting other elements into another crystal's structure, and relaxing or resizing it with learned potentials"}, "values": {"filled_shells": {"Yb 5d": {"electrons_per_atom": 0.9, "centre_eV": -7.36, "lower_mark_eV": -9.9, "upper_mark_eV": -3.6}, "Yb 4f": {"electrons_per_atom": 13.8, "centre_eV": -0.15, "lower_mark_eV": -0.2, "upper_mark_eV": -0.1}, "Y 4d": {"electrons_per_atom": 1.2, "centre_eV": -7.09, "lower_mark_eV": -9.7, "upper_mark_eV": -4.0}, "B 2p": {"electrons_per_atom": 1.1, "centre_eV": -9.05, "lower_mark_eV": -9.6, "upper_mark_eV": -7.5}, "O 2p": {"electrons_per_atom": 4.9, "centre_eV": -7.24, "lower_mark_eV": -9.9, "upper_mark_eV": -5.5}}, "shares_within_0.3_eV_of_the_valence_band_top_percent": {"Yb 4f": 98}, "shares_within_0.3_eV_of_the_conduction_band_bottom_percent": {"Yb 4f": 29, "Yb 5d": 19, "Y 4d": 6, "O 2p": 4, "B 2p": 1, "the rest": 40}, "shares_of_the_highest_filled_state_percent": {"Yb 4f": 98, "O 2p": 2}, "shares_of_the_lowest_empty_state_percent": {"Yb 4f": 65, "Yb 5d": 7, "O 2p": 1, "the rest": 26}}, "ground_state": {"method": "r²SCAN", "program": "our DFT code", "energy_above_hull_meV_per_atom": 51, "magnetic_order": "none"}, "notes_on_the_results": {"notes": ["The rest of the states lies in shells that aren't named, such as most elements' outer s, or in no orbital, as between the atoms. At the conduction-band bottom it is so large that the named shells are a poor description. Most metals' empty p shells aren't projected on, so their neighbours' counts and shares take in part of that weight.", "The remaining notes are on the crystal's structure and ground state.", "Spin–orbit coupling takes the ground state's density of states at the Fermi level from 0.00 to 1.47 per eV per atom."]}, "run_times": {"this_property": ["Our DFT code, r²SCAN single point with density of states (18 atoms, 250 k-points, 1,024-point k-mesh for the density of states): 3.2 min on 16 vCPUs (Intel Xeon)."]}}